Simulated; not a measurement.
{"formula": "Na4PtSc3O8", "space_group": "C2/m", "property": "magnetic ground state among collinear orders", "method": {"name": "r²SCAN", "program": "dft", "known_error": "On insulators without a U in our tests, it told rightly whether a magnet has a net moment or is an antiferromagnet in 124 of 135, missed measured ordered moments by 0.4 μB on average, and gave an order to 9 of 22 that really have none. Its competing phases and elements may have used any of our builds. Put on one zero, their energies agreed within 0.13 meV per atom in nine of ten, but about one magnetic run in fifty ended in another state."}, "notes": ["The moments are spins alone, and a site's is that within a sphere whose radius is about 0.4 of its atom's shortest bond.", "A label such as O1 counts that element's sites, in the structure's order.", "The values with spin–orbit coupling rest on a further run, with no atom moved and the spins started along c. All the others leave it out.", "The magnetic orders were compared without spin–orbit coupling, which is strong on Pt, and can change which is lowest."], "caution": "Some of these results are doubtful; see the notes after them.", "structure": {"cell": {"a": 11.085, "b": 6.206, "c": 6.468, "beta": 123.06}, "sites": [["Na", "2a", 0, 0, 0], ["Na", "2b", 0, 0.5, 0], ["Na", "4e", 0.25, 0.25, 0], ["Pt", "2c", 0, 0, 0.5], ["Sc", "2d", 0, 0.5, 0.5], ["Sc", "4f", 0.25, 0.25, 0.5], ["O", "4i", 0.2601, 0, 0.7272], ["O", "4i", 0.27, 0, 0.2972], ["O", "8j", 0.0167, 0.2452, 0.2962]], "relaxed_in": "r²SCAN", "starting_structure": "a calculated one from the Alexandria database"}, "values": {"magnetic_order": "antiferromagnetic", "kind_of_order_is_decided_in_this_method": true, "net_moment_μB_per_formula_unit": 0.0, "site_moments_μB": {"Pt": [0.47, -0.47], "O1": [0.18, -0.18]}, "with_spin_orbit": {"sizes_of_spin_moments_μB": {"Pt": 0.46, "O": {"from": 0.0, "to": 0.17}}}, "without_it_on_the_same_k_points": {"sizes_of_spin_moments_μB": {"Pt": 0.47, "O": {"from": 0.0, "to": 0.18}}}, "list_of_orders": [{"order": "the ground state's order (spins opposed in none of the Pt–Pt pairs at 6.21 Å, all at 6.35 Å and all at 6.47 Å)", "energy_meV_per_magnetic_atom": -6.0}, {"order": "spins opposed in none of the Pt–Pt pairs at 6.21 Å, all at 6.35 Å and none at 6.47 Å", "energy_meV_per_magnetic_atom": -5.7}, {"order": "spins opposed in all of the Pt–Pt pairs at 6.21 Å, half at 6.35 Å and none at 6.47 Å", "energy_meV_per_magnetic_atom": -3.7}, {"order": "spins opposed in all of the Pt–Pt pairs at 6.21 Å, half at 6.35 Å and all at 6.47 Å", "energy_meV_per_magnetic_atom": -3.1}, {"order": "parallel spins", "energy_meV_per_magnetic_atom": 0}]}, "ground_state": {"method": "r²SCAN", "program": "dft", "energy_above_hull_meV_per_atom": 69}, "notes_on_the_results": {"notes": ["By their coarse meshes of k-points, the list's energies can be several meV off.", "Spins are parallel out to 6.21 Å, and opposed in all of the Pt–Pt pairs at 6.35 Å and in all at 6.47 Å. With its spins parallel, the net moment is 1.00 μB per formula unit, which counts the spin outside the spheres too.", "This is the lowest state found from seven collinear starts. The list's distances and energies, per Pt, are from rougher runs with fewer k-points, on the structure relaxed from parallel spins. With the full k-points, and relaxed only where that promised a gain, this state lies 6.0 meV per Pt below parallel spins. Relaxing this order promised next to no gain, so its structure is the one to which the parallel start relaxed. The list leaves out further states, from −1.0 up.", "Without a U, the gap in r²SCAN of a compound with moments on an open d shell can be several times too narrow."]}}